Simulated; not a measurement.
{"formula": "Ba4Sb6O19", "space_group": "I23", "property": "spin–orbit splittings at the band edges", "method": {"name": "r²SCAN with spin–orbit coupling", "program": "dft", "known_error": "In our tests on 11 semiconductors with no atom heavier than tellurium, r²SCAN's split-off energies were typically 5% under the measured ones (in Carrier and Wei, arXiv:cond-mat/0403409), while its gaps are usually too narrow, and its spin splittings have had only one test against measurement (Sakano et al., arXiv:1205.3005)."}, "notes": ["The bands, and so the gap, were made self-consistent with spin–orbit coupling, with no atom moved.", "The remaining notes are on the crystal's structure and ground state.", "The gap in r²SCAN is typically 20 to 30% too narrow, by our tests."], "structure": {"cell": {"a": 9.558}, "sites": [["Ba", "8c", 0.1518, 0.1518, 0.1518], ["Sb", "12e", 0.1596, 0.5, 0], ["O", "2a", 0, 0, 0], ["O", "12d", 0.363, 0, 0], ["O", "24f", 0.0179, 0.2907, 0.6575]], "relaxed_in": "r²SCAN", "starting_structure": "a calculated one from the Alexandria database"}, "values": {"r²SCAN_gap_without_the_coupling_eV": 1.86, "r²SCAN_gap_with_the_coupling_eV": 1.84, "valence_top_at": "Γ", "conduction_bottom_at": "Γ", "valence_split_off_energy_eV": 0.038, "valence_spin_splitting_meV": 1, "valence_spin_splitting_coefficient_α_eV_Å": "under 0.05", "conduction_spin_splitting_meV": 0, "conduction_spin_splitting_coefficient_α_eV_Å": "under 0.05"}, "ground_state": {"method": "r²SCAN", "program": "dft", "energy_above_hull_meV_per_atom": 0, "magnetic_order": "none"}, "notes_on_the_results": {"notes": ["Without the coupling, the valence edge at Γ is a threefold level. With it, the edge there is twofold, counting spins, and a fourfold level lies 38 meV lower, which is the split-off energy. The coupling has the reverse of its sign in p orbitals, so papers often give this energy a minus sign.", "Without the coupling, the conduction edge isn't a threefold level that lies clear of the other bands, so it gets no split-off energy.", "Spins at the valence edge: the band's two branches lie within 1 meV of each other. Near Γ they have no splitting that is linear in k, or one with a coefficient under 0.05 eV Å.", "Spins at the conduction edge: the band's two branches lie within 1 meV of each other. Near Γ they have no splitting that is linear in k, or one with a coefficient under 0.05 eV Å."]}, "run_times": {"this_property": ["r²SCAN+SOC single point with band energies (29 atoms, 3×3×3 k-mesh, with a search for the band edges): 6.0 min on 16 vCPUs (Intel Xeon)."]}}